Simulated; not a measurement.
{"formula": "HfRhGa", "space_group": "P-62m", "property": "dilute substitutional solute", "of": {"solute": "Sn"}, "method": {"name": "r²SCAN supercell, relaxed in a fixed cell and corrected for its strain", "program": "dft", "known_error": "In pure non-magnetic metals, plain r²SCAN missed 22 measured heats of solution by 0.13 eV on average and up to 0.5, 32 changes of volume by 0.6 Å³ and up to 3.8, with transition metals' the worst, and 18 bindings with a vacancy by 0.07 eV and up to 0.2, and all three heats at saturation were 0.3 to 0.7 eV too high; no compound was checked."}, "notes": ["One atom of Sn took the place of one of Ga or Rh or Hf in a supercell of 54 atoms that repeats every 9.7 Å, and the atoms were relaxed in the fixed cell. Each of four unlike sites was calculated.", "An element's sites are numbered in the order in which the structure lists them.", "The values leave out spin–orbit coupling."], "structure": {"cell": {"a": 7.28, "c": 3.237}, "sites": [["Hf", "3f", 0.3894, 0, 0], ["Rh", "1a", 0, 0, 0], ["Rh", "2d", "1/3", "2/3", 0.5], ["Ga", "3g", 0.7239, 0, 0.5]], "relaxed_in": "r²SCAN", "starting_structure": "a calculated one from the Materials Project"}, "values": {"replaces": "Ga", "heat_of_solution_from_its_element_eV": -0.6, "chemical_potential_of_the_replaced_atom_for_that_heat_from_its_element_eV": -0.73, "heat_of_solution_at_saturation_eV": -0.18, "change_of_volume_Å3_per_solute_atom": 5.8}, "ground_state": {"method": "r²SCAN", "program": "dft", "energy_above_hull_meV_per_atom": 0, "magnetic_order": "none"}, "notes_on_the_results": {"notes": ["Its heat of solution on Ga is −0.60 eV, counted from grey Sn (space group Fd-3m), so dissolving it gives off heat. That is for the growth of the host that favours the solute most, with a chemical potential, counted from the element at 0 K, of −0.73 eV for Ga, in equilibrium with solid HfRh (structure by analogy). The heat would be 0.46 eV on Rh2, 0.66 eV on Hf and 0.78 eV on Rh1, in the growth that favours each. So those differences needn't be site preferences. The Sn prefers the site of Ga to that of Rh2 by 1.18 eV where the host is grown poorest in Ga, the site of Ga to that of Rh2 by 0.74 eV where it is poorest in Rh, and the site of Ga to that of Rh2 by 0.86 eV where it is poorest in Hf. At saturation the heat on Ga is −0.18 eV, with chemical potentials, counted from the elements at 0 K, of −0.11 eV for Sn and −0.41 eV for Ga, in equilibrium with solid HfRhSn from the Materials Project. With little or no cost even then, it may dissolve far beyond the dilute limit, or form a compound that isn't listed. r²SCAN puts grey tin about 0.1 eV too low beside the metal, which raises a heat that is counted from it.", "With the Sn on Ga, relaxing moves the nearest atoms: 4 Rh by up to 0.22 Å outwards; 6 Hf by 0.06 Å outwards on average. The Sn ends 0.17 Å off the site, and as nearest neighbours has 4 Rh at 2.67 to 2.77 Å and 6 Hf at 3.02 to 3.10 Å. By the cell's stress and the host's bulk modulus, each atom of Sn would swell the crystal by 5.8 Å³, or 35% of a mean atom's volume. For the fixed cell's strain, 0.01 eV has been taken off its energy there. The solute is set against the supercell relaxed without it, which lies 0.19 eV under the undistorted crystal. This state has no moments, and no run started with one on the solute.", "On Rh2 the Sn would change the volume by +11.1 Å³, and has 3 Ga at 2.75 to 2.87 Å, 6 Hf at 2.90 to 2.97 Å and 2 Rh at 3.11 to 3.24 Å. On Hf it would change the volume by +1.1 Å³, and has 5 Rh at 2.75 to 2.78 Å, 6 Ga at 2.99 to 3.19 Å and 2 Hf at 3.15 to 3.24 Å. On Rh1 it would change the volume by +11.8 Å³, and has 6 Ga at 2.69 to 2.80 Å, 1 Rh at 3.00 Å and 3 Hf at 3.01 Å.", "No site between the atoms was calculated. Each cell was relaxed again after the Sn had been pushed 0.3 Å off its place, so that no symmetry could hold it. That lowered the cell's energy by 0.20 eV for the lone Sn on Rh2, and the results above are for that form. A lower form may still have been missed. Zero-point motion and the entropy of vibrations are left out."]}, "run_times": {"this_property": ["Choice of a supercell: 2 s on 16 vCPUs (AMD EPYC).", "r²SCAN single point (9 atoms, 1,050 k-points): 36 s on 16 vCPUs (AMD EPYC).", "r²SCAN single point, 16 runs: from 31 s (9 atoms, 1,050 k-points) to 6.2 min (54 atoms, 175 k-points) on 16 vCPUs, summing to 45 min.", "r²SCAN relaxation in a fixed cell, 13 runs (54 atoms, 3×3×3 k-mesh): from 48 s (4 steps) to 3.8 min (8 steps) on 16 vCPUs, summing to 26 min.", "Together these used 19 vCPU-hours.", "Its runs, timed or not, include those on the perfect crystal, but not any shared ones behind its elements' energies and its competing phases."]}}